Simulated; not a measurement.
{"series": "the passivants of one O vacancy (at O121, a vacancy of O) in a stack of Si₄O₅N₂ on Si(001), by the passivant", "what_changes": "the passivant", "about": "These values are gathered from the members' own records, and the series may have further members that aren't given here. A pair of members is compared in the methods that have both. The methods disagree on it if two put it in opposite orders, each by more than any stated margin, and it's otherwise too close to tell if one is within that margin. Signs are counted likewise. A percentage is null where the mean size is within the margin. Agreement between methods doesn't show that they're right.", "quantities": [{"quantity": "the binding energy against the free atoms or radicals, in eV, with the Fermi level at mid-gap in Si", "methods_and_checks": ["Plane-wave PAW DFT, with waves that fade out about a cutoff of 510 eV and end at 561, the one k-point (¼, ¼, ¼) and 0.01 eV of Gaussian smearing. The meta-GGA r²SCAN and the screened hybrid HSE06 each relaxed all the atoms, at a fixed lattice. The learned potential PET-MAD proposed the forms. Each defect is in its lowest held charge, and a group such as OH is whole unless a note says otherwise. A layer's band edges are calculated apart, in the same functional on a k-mesh, and lined up by the potential at its inner atoms. They are the bulk material's, and lack a thin layer's confinement, though a monolayer's are those of the lone sheet. A crystal's have r²SCAN's shift from spin–orbit coupling, which nothing else has, and a glass's lie in the tails of its bands. Against 10 measured activation energies of H₂'s reaction with dangling bonds and of the H's loss, with zero-point terms, HSE06 was 0.35 eV off on average (16% of their size). That missed our marks, but beat predicting no change between like cases. The others' mean misses were: HISS 0.36 eV (17%), r²SCAN 0.39 eV (18%). At the Si and Ge of a channel, its barriers counted from H₂ in the gas were on average 0.33 eV too low (21%), and its energies to free an H atom 0.48 eV too high (18%). Some of the measured barriers count from H₂ dissolved in the oxide, which could move that first error by 0.1 eV (6%) either way. Those are all in Si, SiGe, SiC or SiO₂, and no other material's, passivant's or step's energy was checked. r²SCAN's anharmonic X–H stretches were on average 2.6% from 12 measured ones, some of them on free surfaces. That failed our check, as it did no better between like cases than predicting no change. Against 10 measured levels of dangling bonds at Si and SiC under SiO₂, HSE06 was 0.58 eV off on average (28% of the gap). That failed our check, as it did no better between like cases than predicting no change. On Si its +1/0 levels were on average 0.31 eV too low (28%), and its 0/−1 levels 0.13 eV too high (12%). On SiC those of a C adatom over a second-layer C, which may not be the measured centre, were 2.01 eV too high (62%). Against 46 measured levels of main-group defects in bulk crystals, placed in the middle of such stacks' channels, HSE06 gave a value for 43, and was 0.13 eV off on average (7% of the gap). That missed our marks, but beat predicting no change between like cases. Against 24 measured levels of transition metals placed likewise, HSE06 was 0.18 eV off on average (13% of the gap). That passed our check. Against 9 measured levels in insulators, which are less surely assigned, HSE06 gave a value for 7, and was 0.54 eV off on average (8% of the insulator's calculated gap), mostly too low. That missed our marks, but beat predicting no change between like cases. Against 36 measured valence offsets at insulators, HSE06 was 0.73 eV off on average (36% of their size), mostly too low. That missed our marks, but beat predicting no change between like cases. HSE06's isotropic hyperfine couplings were a median of 22% from 9 measured ones. That missed our marks, but beat predicting no change between like cases."], "members": [{"member": "2 F", "note": "Bare: In r²SCAN charge 0 lies 0.84 eV lower, by its relaxation alone, once the defect has moved to a site nearby, which isn't counted here. With the passivant: In r²SCAN charge +2 lies 0.28 eV lower, by its relaxation alone, once the defect has moved to a site nearby, which isn't counted here. With the passivant: In charge +2 the atoms ended in different forms in HSE06 and r²SCAN, so part of their difference is one of structure.", "HSE06": 8.88, "HISS": 9.14, "r²SCAN": 9.44}, {"member": "2 H", "note": "Bare: In r²SCAN charge 0 lies 0.84 eV lower, by its relaxation alone, once the defect has moved to a site nearby, which isn't counted here. With the passivant: In r²SCAN charge 0 lies 0.41 eV lower, by its relaxation alone, once the defect has moved to a site nearby, which isn't counted here.", "HSE06": 4.41, "HISS": 4.57, "r²SCAN": 4.61}, {"member": "F", "note": "Bare: In r²SCAN charge 0 lies 0.84 eV lower, by its relaxation alone, once the defect has moved to a site nearby, which isn't counted here.", "HSE06": 4.15, "HISS": 4.31, "r²SCAN": 4.5}, {"member": "H", "note": "At mid-gap HSE06 has the charge 0 when bare, and +1 with the passivant. Bare: In r²SCAN charge 0 lies 0.84 eV lower, by its relaxation alone, once the defect has moved to a site nearby, which isn't counted here. With the passivant: In r²SCAN charge +1 lies 0.18 eV lower, by its relaxation alone, once the defect has moved to a site nearby, which isn't counted here.", "HSE06": 1.79, "HISS": 1.85, "r²SCAN": 1.91}], "agreement": {"margin": 0.05, "all methods": {"on_each_member's_sign": {"agree": 4, "disagree": 0}, "on_each_pair's_order": {"agree": 6, "disagree": 0}}, "HISS against HSE06": {"on_each_member's_sign": {"agree": 4, "disagree": 0}, "on_each_pair's_order": {"agree": 6, "disagree": 0}, "mean_difference": 0.16, "mean_absolute_difference_as_percent_of_the_mean_size": 3.3, "mean_absolute_difference_in_changes_between_members_as_percent_of_their_mean_size": 2.8}, "r²SCAN against HSE06": {"on_each_member's_sign": {"agree": 4, "disagree": 0}, "on_each_pair's_order": {"agree": 6, "disagree": 0}, "mean_difference": 0.307, "mean_absolute_difference_as_percent_of_the_mean_size": 6.4, "mean_absolute_difference_in_changes_between_members_as_percent_of_their_mean_size": 6.8}}}, {"quantity": "the energy that passivation takes up, in eV, with atoms exchanged with their elements and the Fermi level at mid-gap in Si", "methods_and_checks": ["Plane-wave PAW DFT, with waves that fade out about a cutoff of 510 eV and end at 561, the one k-point (¼, ¼, ¼) and 0.01 eV of Gaussian smearing. The meta-GGA r²SCAN and the screened hybrid HSE06 each relaxed all the atoms, at a fixed lattice. The learned potential PET-MAD proposed the forms. Each defect is in its lowest held charge, and a group such as OH is whole unless a note says otherwise. A layer's band edges are calculated apart, in the same functional on a k-mesh, and lined up by the potential at its inner atoms. They are the bulk material's, and lack a thin layer's confinement, though a monolayer's are those of the lone sheet. A crystal's have r²SCAN's shift from spin–orbit coupling, which nothing else has, and a glass's lie in the tails of its bands. Against 10 measured activation energies of H₂'s reaction with dangling bonds and of the H's loss, with zero-point terms, HSE06 was 0.35 eV off on average (16% of their size). That missed our marks, but beat predicting no change between like cases. The others' mean misses were: HISS 0.36 eV (17%), r²SCAN 0.39 eV (18%). At the Si and Ge of a channel, its barriers counted from H₂ in the gas were on average 0.33 eV too low (21%), and its energies to free an H atom 0.48 eV too high (18%). Some of the measured barriers count from H₂ dissolved in the oxide, which could move that first error by 0.1 eV (6%) either way. Those are all in Si, SiGe, SiC or SiO₂, and no other material's, passivant's or step's energy was checked. r²SCAN's anharmonic X–H stretches were on average 2.6% from 12 measured ones, some of them on free surfaces. That failed our check, as it did no better between like cases than predicting no change. Against 10 measured levels of dangling bonds at Si and SiC under SiO₂, HSE06 was 0.58 eV off on average (28% of the gap). That failed our check, as it did no better between like cases than predicting no change. On Si its +1/0 levels were on average 0.31 eV too low (28%), and its 0/−1 levels 0.13 eV too high (12%). On SiC those of a C adatom over a second-layer C, which may not be the measured centre, were 2.01 eV too high (62%). Against 46 measured levels of main-group defects in bulk crystals, placed in the middle of such stacks' channels, HSE06 gave a value for 43, and was 0.13 eV off on average (7% of the gap). That missed our marks, but beat predicting no change between like cases. Against 24 measured levels of transition metals placed likewise, HSE06 was 0.18 eV off on average (13% of the gap). That passed our check. Against 9 measured levels in insulators, which are less surely assigned, HSE06 gave a value for 7, and was 0.54 eV off on average (8% of the insulator's calculated gap), mostly too low. That missed our marks, but beat predicting no change between like cases. Against 36 measured valence offsets at insulators, HSE06 was 0.73 eV off on average (36% of their size), mostly too low. That missed our marks, but beat predicting no change between like cases. HSE06's isotropic hyperfine couplings were a median of 22% from 9 measured ones. That missed our marks, but beat predicting no change between like cases."], "members": [{"member": "2 F", "note": "Bare: In r²SCAN charge 0 lies 0.84 eV lower, by its relaxation alone, once the defect has moved to a site nearby, which isn't counted here. With the passivant: In r²SCAN charge +2 lies 0.28 eV lower, by its relaxation alone, once the defect has moved to a site nearby, which isn't counted here. With the passivant: In charge +2 the atoms ended in different forms in HSE06 and r²SCAN, so part of their difference is one of structure.", "HSE06": -7.32, "HISS": -7.85, "r²SCAN": -7.73}, {"member": "2 H", "note": "Bare: In r²SCAN charge 0 lies 0.84 eV lower, by its relaxation alone, once the defect has moved to a site nearby, which isn't counted here. With the passivant: In r²SCAN charge 0 lies 0.41 eV lower, by its relaxation alone, once the defect has moved to a site nearby, which isn't counted here.", "HSE06": 0.12, "HISS": -0.05, "r²SCAN": 0.05}, {"member": "F", "note": "Bare: In r²SCAN charge 0 lies 0.84 eV lower, by its relaxation alone, once the defect has moved to a site nearby, which isn't counted here.", "HSE06": -3.37, "HISS": -3.67, "r²SCAN": -3.64}, {"member": "H", "note": "At mid-gap HSE06 has the charge 0 when bare, and +1 with the passivant. Bare: In r²SCAN charge 0 lies 0.84 eV lower, by its relaxation alone, once the defect has moved to a site nearby, which isn't counted here. With the passivant: In r²SCAN charge +1 lies 0.18 eV lower, by its relaxation alone, once the defect has moved to a site nearby, which isn't counted here.", "HSE06": 0.48, "HISS": 0.41, "r²SCAN": 0.42}], "agreement": {"margin": 0.05, "all methods": {"on_each_member's_sign": {"agree": 3, "disagree": 0, "too_close_to_tell": 1}, "on_each_pair's_order": {"agree": 6, "disagree": 0}}, "HISS against HSE06": {"on_each_member's_sign": {"agree": 3, "disagree": 0, "too_close_to_tell": 1}, "on_each_pair's_order": {"agree": 6, "disagree": 0}, "mean_difference": -0.267, "mean_absolute_difference_as_percent_of_the_mean_size": 9.5, "mean_absolute_difference_in_changes_between_members_as_percent_of_their_mean_size": 5.6}, "r²SCAN against HSE06": {"on_each_member's_sign": {"agree": 3, "disagree": 0, "too_close_to_tell": 1}, "on_each_pair's_order": {"agree": 6, "disagree": 0}, "mean_difference": -0.203, "mean_absolute_difference_as_percent_of_the_mean_size": 7.2, "mean_absolute_difference_in_changes_between_members_as_percent_of_their_mean_size": 4.6}}}, {"quantity": "the level +2/+1 with the passivant, in eV over the valence edge of Si", "methods_and_checks": ["Plane-wave PAW DFT, with waves that fade out about a cutoff of 510 eV and end at 561, the one k-point (¼, ¼, ¼) and 0.01 eV of Gaussian smearing. The meta-GGA r²SCAN and the screened hybrid HSE06 each relaxed all the atoms, at a fixed lattice. The learned potential PET-MAD proposed the forms. Each defect is in its lowest held charge, and a group such as OH is whole unless a note says otherwise. A layer's band edges are calculated apart, in the same functional on a k-mesh, and lined up by the potential at its inner atoms. They are the bulk material's, and lack a thin layer's confinement, though a monolayer's are those of the lone sheet. A crystal's have r²SCAN's shift from spin–orbit coupling, which nothing else has, and a glass's lie in the tails of its bands. Against 10 measured activation energies of H₂'s reaction with dangling bonds and of the H's loss, with zero-point terms, HSE06 was 0.35 eV off on average (16% of their size). That missed our marks, but beat predicting no change between like cases. The others' mean misses were: HISS 0.36 eV (17%), r²SCAN 0.39 eV (18%). At the Si and Ge of a channel, its barriers counted from H₂ in the gas were on average 0.33 eV too low (21%), and its energies to free an H atom 0.48 eV too high (18%). Some of the measured barriers count from H₂ dissolved in the oxide, which could move that first error by 0.1 eV (6%) either way. Those are all in Si, SiGe, SiC or SiO₂, and no other material's, passivant's or step's energy was checked. r²SCAN's anharmonic X–H stretches were on average 2.6% from 12 measured ones, some of them on free surfaces. That failed our check, as it did no better between like cases than predicting no change. Against 10 measured levels of dangling bonds at Si and SiC under SiO₂, HSE06 was 0.58 eV off on average (28% of the gap). That failed our check, as it did no better between like cases than predicting no change. On Si its +1/0 levels were on average 0.31 eV too low (28%), and its 0/−1 levels 0.13 eV too high (12%). On SiC those of a C adatom over a second-layer C, which may not be the measured centre, were 2.01 eV too high (62%). Against 46 measured levels of main-group defects in bulk crystals, placed in the middle of such stacks' channels, HSE06 gave a value for 43, and was 0.13 eV off on average (7% of the gap). That missed our marks, but beat predicting no change between like cases. Against 24 measured levels of transition metals placed likewise, HSE06 was 0.18 eV off on average (13% of the gap). That passed our check. Against 9 measured levels in insulators, which are less surely assigned, HSE06 gave a value for 7, and was 0.54 eV off on average (8% of the insulator's calculated gap), mostly too low. That missed our marks, but beat predicting no change between like cases. Against 36 measured valence offsets at insulators, HSE06 was 0.73 eV off on average (36% of their size), mostly too low. That missed our marks, but beat predicting no change between like cases. HSE06's isotropic hyperfine couplings were a median of 22% from 9 measured ones. That missed our marks, but beat predicting no change between like cases."], "members": [{"member": "2 F", "note": "In HSE06 these two charges are never the lowest together. Bare: In r²SCAN charge 0 lies 0.84 eV lower, by its relaxation alone, once the defect has moved to a site nearby, which isn't counted here. With the passivant: In r²SCAN charge +2 lies 0.28 eV lower, by its relaxation alone, once the defect has moved to a site nearby, which isn't counted here. With the passivant: In charge +2 the atoms ended in different forms in HSE06 and r²SCAN, so part of their difference is one of structure.", "HSE06": 0.03, "HISS": 0.2, "TASK": -0.31, "r²SCAN": -0.24}, {"member": "2 H", "note": "In HSE06 these two charges are never the lowest together. Bare: In r²SCAN charge 0 lies 0.84 eV lower, by its relaxation alone, once the defect has moved to a site nearby, which isn't counted here. With the passivant: In r²SCAN charge 0 lies 0.41 eV lower, by its relaxation alone, once the defect has moved to a site nearby, which isn't counted here.", "HSE06": 0.58, "HISS": 0.82, "TASK": 0.29, "r²SCAN": 0.27}], "agreement": {"margin": 0.05, "HISS against HSE06": {"on_each_member's_sign": {"agree": 1, "disagree": 0, "too_close_to_tell": 1}, "on_each_pair's_order": {"agree": 1, "disagree": 0}, "mean_difference": 0.205, "mean_absolute_difference_as_percent_of_the_mean_size": 67.2, "mean_absolute_difference_in_changes_between_members_as_percent_of_their_mean_size": 12.7}, "TASK against HSE06": {"on_each_member's_sign": {"agree": 1, "disagree": 0, "too_close_to_tell": 1}, "on_each_pair's_order": {"agree": 1, "disagree": 0}, "mean_difference": -0.315, "mean_absolute_difference_as_percent_of_the_mean_size": 103.3, "mean_absolute_difference_in_changes_between_members_as_percent_of_their_mean_size": 9.1}, "r²SCAN against HSE06": {"on_each_member's_sign": {"agree": 1, "disagree": 0, "too_close_to_tell": 1}, "on_each_pair's_order": {"agree": 1, "disagree": 0}, "mean_difference": -0.29, "mean_absolute_difference_as_percent_of_the_mean_size": 95.1, "mean_absolute_difference_in_changes_between_members_as_percent_of_their_mean_size": 7.3}}}, {"quantity": "the level +2/0 with the passivant, in eV over the valence edge of Si", "methods_and_checks": ["Plane-wave PAW DFT, with waves that fade out about a cutoff of 510 eV and end at 561, the one k-point (¼, ¼, ¼) and 0.01 eV of Gaussian smearing. The meta-GGA r²SCAN and the screened hybrid HSE06 each relaxed all the atoms, at a fixed lattice. The learned potential PET-MAD proposed the forms. Each defect is in its lowest held charge, and a group such as OH is whole unless a note says otherwise. A layer's band edges are calculated apart, in the same functional on a k-mesh, and lined up by the potential at its inner atoms. They are the bulk material's, and lack a thin layer's confinement, though a monolayer's are those of the lone sheet. A crystal's have r²SCAN's shift from spin–orbit coupling, which nothing else has, and a glass's lie in the tails of its bands. Against 10 measured activation energies of H₂'s reaction with dangling bonds and of the H's loss, with zero-point terms, HSE06 was 0.35 eV off on average (16% of their size). That missed our marks, but beat predicting no change between like cases. The others' mean misses were: HISS 0.36 eV (17%), r²SCAN 0.39 eV (18%). At the Si and Ge of a channel, its barriers counted from H₂ in the gas were on average 0.33 eV too low (21%), and its energies to free an H atom 0.48 eV too high (18%). Some of the measured barriers count from H₂ dissolved in the oxide, which could move that first error by 0.1 eV (6%) either way. Those are all in Si, SiGe, SiC or SiO₂, and no other material's, passivant's or step's energy was checked. r²SCAN's anharmonic X–H stretches were on average 2.6% from 12 measured ones, some of them on free surfaces. That failed our check, as it did no better between like cases than predicting no change. Against 10 measured levels of dangling bonds at Si and SiC under SiO₂, HSE06 was 0.58 eV off on average (28% of the gap). That failed our check, as it did no better between like cases than predicting no change. On Si its +1/0 levels were on average 0.31 eV too low (28%), and its 0/−1 levels 0.13 eV too high (12%). On SiC those of a C adatom over a second-layer C, which may not be the measured centre, were 2.01 eV too high (62%). Against 46 measured levels of main-group defects in bulk crystals, placed in the middle of such stacks' channels, HSE06 gave a value for 43, and was 0.13 eV off on average (7% of the gap). That missed our marks, but beat predicting no change between like cases. Against 24 measured levels of transition metals placed likewise, HSE06 was 0.18 eV off on average (13% of the gap). That passed our check. Against 9 measured levels in insulators, which are less surely assigned, HSE06 gave a value for 7, and was 0.54 eV off on average (8% of the insulator's calculated gap), mostly too low. That missed our marks, but beat predicting no change between like cases. Against 36 measured valence offsets at insulators, HSE06 was 0.73 eV off on average (36% of their size), mostly too low. That missed our marks, but beat predicting no change between like cases. HSE06's isotropic hyperfine couplings were a median of 22% from 9 measured ones. That missed our marks, but beat predicting no change between like cases."], "members": [{"member": "2 F", "note": "Bare: In r²SCAN charge 0 lies 0.84 eV lower, by its relaxation alone, once the defect has moved to a site nearby, which isn't counted here. With the passivant: In r²SCAN charge +2 lies 0.28 eV lower, by its relaxation alone, once the defect has moved to a site nearby, which isn't counted here. With the passivant: In charge +2 the atoms ended in different forms in HSE06 and r²SCAN, so part of their difference is one of structure.", "HSE06": -0.18, "HISS": 0.0, "TASK": -0.58, "r²SCAN": -0.41}, {"member": "2 H", "note": "Bare: In r²SCAN charge 0 lies 0.84 eV lower, by its relaxation alone, once the defect has moved to a site nearby, which isn't counted here. With the passivant: In r²SCAN charge 0 lies 0.41 eV lower, by its relaxation alone, once the defect has moved to a site nearby, which isn't counted here.", "HSE06": -0.15, "HISS": 0.0, "TASK": -0.53, "r²SCAN": -0.4}], "agreement": {"margin": 0.05, "HISS against HSE06": {"on_each_member's_sign": {"agree": 0, "disagree": 0, "too_close_to_tell": 2}, "on_each_pair's_order": {"agree": 0, "disagree": 0, "too_close_to_tell": 1}, "mean_difference": 0.165, "mean_absolute_difference_as_percent_of_the_mean_size": 100.0, "mean_absolute_difference_in_changes_between_members_as_percent_of_their_mean_size": null}, "TASK against HSE06": {"on_each_member's_sign": {"agree": 2, "disagree": 0}, "on_each_pair's_order": {"agree": 0, "disagree": 0, "too_close_to_tell": 1}, "mean_difference": -0.39, "mean_absolute_difference_as_percent_of_the_mean_size": 236.4, "mean_absolute_difference_in_changes_between_members_as_percent_of_their_mean_size": null}, "r²SCAN against HSE06": {"on_each_member's_sign": {"agree": 2, "disagree": 0}, "on_each_pair's_order": {"agree": 0, "disagree": 0, "too_close_to_tell": 1}, "mean_difference": -0.24, "mean_absolute_difference_as_percent_of_the_mean_size": 145.5, "mean_absolute_difference_in_changes_between_members_as_percent_of_their_mean_size": null}}}, {"quantity": "the level +1/0 with the passivant, in eV over the valence edge of Si", "methods_and_checks": ["Plane-wave PAW DFT, with waves that fade out about a cutoff of 510 eV and end at 561, the one k-point (¼, ¼, ¼) and 0.01 eV of Gaussian smearing. The meta-GGA r²SCAN and the screened hybrid HSE06 each relaxed all the atoms, at a fixed lattice. The learned potential PET-MAD proposed the forms. Each defect is in its lowest held charge, and a group such as OH is whole unless a note says otherwise. A layer's band edges are calculated apart, in the same functional on a k-mesh, and lined up by the potential at its inner atoms. They are the bulk material's, and lack a thin layer's confinement, though a monolayer's are those of the lone sheet. A crystal's have r²SCAN's shift from spin–orbit coupling, which nothing else has, and a glass's lie in the tails of its bands. Against 10 measured activation energies of H₂'s reaction with dangling bonds and of the H's loss, with zero-point terms, HSE06 was 0.35 eV off on average (16% of their size). That missed our marks, but beat predicting no change between like cases. The others' mean misses were: HISS 0.36 eV (17%), r²SCAN 0.39 eV (18%). At the Si and Ge of a channel, its barriers counted from H₂ in the gas were on average 0.33 eV too low (21%), and its energies to free an H atom 0.48 eV too high (18%). Some of the measured barriers count from H₂ dissolved in the oxide, which could move that first error by 0.1 eV (6%) either way. Those are all in Si, SiGe, SiC or SiO₂, and no other material's, passivant's or step's energy was checked. r²SCAN's anharmonic X–H stretches were on average 2.6% from 12 measured ones, some of them on free surfaces. That failed our check, as it did no better between like cases than predicting no change. Against 10 measured levels of dangling bonds at Si and SiC under SiO₂, HSE06 was 0.58 eV off on average (28% of the gap). That failed our check, as it did no better between like cases than predicting no change. On Si its +1/0 levels were on average 0.31 eV too low (28%), and its 0/−1 levels 0.13 eV too high (12%). On SiC those of a C adatom over a second-layer C, which may not be the measured centre, were 2.01 eV too high (62%). Against 46 measured levels of main-group defects in bulk crystals, placed in the middle of such stacks' channels, HSE06 gave a value for 43, and was 0.13 eV off on average (7% of the gap). That missed our marks, but beat predicting no change between like cases. Against 24 measured levels of transition metals placed likewise, HSE06 was 0.18 eV off on average (13% of the gap). That passed our check. Against 9 measured levels in insulators, which are less surely assigned, HSE06 gave a value for 7, and was 0.54 eV off on average (8% of the insulator's calculated gap), mostly too low. That missed our marks, but beat predicting no change between like cases. Against 36 measured valence offsets at insulators, HSE06 was 0.73 eV off on average (36% of their size), mostly too low. That missed our marks, but beat predicting no change between like cases. HSE06's isotropic hyperfine couplings were a median of 22% from 9 measured ones. That missed our marks, but beat predicting no change between like cases."], "members": [{"member": "2 F", "note": "In HSE06 these two charges are never the lowest together. Bare: In r²SCAN charge 0 lies 0.84 eV lower, by its relaxation alone, once the defect has moved to a site nearby, which isn't counted here. With the passivant: In r²SCAN charge +2 lies 0.28 eV lower, by its relaxation alone, once the defect has moved to a site nearby, which isn't counted here. With the passivant: In charge +2 the atoms ended in different forms in HSE06 and r²SCAN, so part of their difference is one of structure.", "HSE06": -0.39, "HISS": -0.21, "TASK": -0.85, "r²SCAN": -0.59}, {"member": "2 H", "note": "In HSE06 these two charges are never the lowest together. Bare: In r²SCAN charge 0 lies 0.84 eV lower, by its relaxation alone, once the defect has moved to a site nearby, which isn't counted here. With the passivant: In r²SCAN charge 0 lies 0.41 eV lower, by its relaxation alone, once the defect has moved to a site nearby, which isn't counted here.", "HSE06": -0.88, "HISS": -0.82, "TASK": -1.35, "r²SCAN": -1.07}, {"member": "F", "note": "Bare: In r²SCAN charge 0 lies 0.84 eV lower, by its relaxation alone, once the defect has moved to a site nearby, which isn't counted here.", "HSE06": 0.51, "HISS": 0.65, "TASK": 0.18, "r²SCAN": 0.24}, {"member": "H", "note": "Bare: In r²SCAN charge 0 lies 0.84 eV lower, by its relaxation alone, once the defect has moved to a site nearby, which isn't counted here. With the passivant: In r²SCAN charge +1 lies 0.18 eV lower, by its relaxation alone, once the defect has moved to a site nearby, which isn't counted here.", "HSE06": 0.61, "HISS": 0.72, "TASK": 0.27, "r²SCAN": 0.3}], "agreement": {"margin": 0.05, "HISS against HSE06": {"on_each_member's_sign": {"agree": 4, "disagree": 0}, "on_each_pair's_order": {"agree": 6, "disagree": 0}, "mean_difference": 0.123, "mean_absolute_difference_as_percent_of_the_mean_size": 20.5, "mean_absolute_difference_in_changes_between_members_as_percent_of_their_mean_size": 7.3}, "TASK against HSE06": {"on_each_member's_sign": {"agree": 4, "disagree": 0}, "on_each_pair's_order": {"agree": 6, "disagree": 0}, "mean_difference": -0.4, "mean_absolute_difference_as_percent_of_the_mean_size": 66.9, "mean_absolute_difference_in_changes_between_members_as_percent_of_their_mean_size": 10.1}, "r²SCAN against HSE06": {"on_each_member's_sign": {"agree": 4, "disagree": 0}, "on_each_pair's_order": {"agree": 6, "disagree": 0}, "mean_difference": -0.242, "mean_absolute_difference_as_percent_of_the_mean_size": 40.6, "mean_absolute_difference_in_changes_between_members_as_percent_of_their_mean_size": 8.0}}}, {"quantity": "the level 0/−1 with the passivant, in eV over the valence edge of Si", "methods_and_checks": ["Plane-wave PAW DFT, with waves that fade out about a cutoff of 510 eV and end at 561, the one k-point (¼, ¼, ¼) and 0.01 eV of Gaussian smearing. The meta-GGA r²SCAN and the screened hybrid HSE06 each relaxed all the atoms, at a fixed lattice. The learned potential PET-MAD proposed the forms. Each defect is in its lowest held charge, and a group such as OH is whole unless a note says otherwise. A layer's band edges are calculated apart, in the same functional on a k-mesh, and lined up by the potential at its inner atoms. They are the bulk material's, and lack a thin layer's confinement, though a monolayer's are those of the lone sheet. A crystal's have r²SCAN's shift from spin–orbit coupling, which nothing else has, and a glass's lie in the tails of its bands. Against 10 measured activation energies of H₂'s reaction with dangling bonds and of the H's loss, with zero-point terms, HSE06 was 0.35 eV off on average (16% of their size). That missed our marks, but beat predicting no change between like cases. The others' mean misses were: HISS 0.36 eV (17%), r²SCAN 0.39 eV (18%). At the Si and Ge of a channel, its barriers counted from H₂ in the gas were on average 0.33 eV too low (21%), and its energies to free an H atom 0.48 eV too high (18%). Some of the measured barriers count from H₂ dissolved in the oxide, which could move that first error by 0.1 eV (6%) either way. Those are all in Si, SiGe, SiC or SiO₂, and no other material's, passivant's or step's energy was checked. r²SCAN's anharmonic X–H stretches were on average 2.6% from 12 measured ones, some of them on free surfaces. That failed our check, as it did no better between like cases than predicting no change. Against 10 measured levels of dangling bonds at Si and SiC under SiO₂, HSE06 was 0.58 eV off on average (28% of the gap). That failed our check, as it did no better between like cases than predicting no change. On Si its +1/0 levels were on average 0.31 eV too low (28%), and its 0/−1 levels 0.13 eV too high (12%). On SiC those of a C adatom over a second-layer C, which may not be the measured centre, were 2.01 eV too high (62%). Against 46 measured levels of main-group defects in bulk crystals, placed in the middle of such stacks' channels, HSE06 gave a value for 43, and was 0.13 eV off on average (7% of the gap). That missed our marks, but beat predicting no change between like cases. Against 24 measured levels of transition metals placed likewise, HSE06 was 0.18 eV off on average (13% of the gap). That passed our check. Against 9 measured levels in insulators, which are less surely assigned, HSE06 gave a value for 7, and was 0.54 eV off on average (8% of the insulator's calculated gap), mostly too low. That missed our marks, but beat predicting no change between like cases. Against 36 measured valence offsets at insulators, HSE06 was 0.73 eV off on average (36% of their size), mostly too low. That missed our marks, but beat predicting no change between like cases. HSE06's isotropic hyperfine couplings were a median of 22% from 9 measured ones. That missed our marks, but beat predicting no change between like cases."], "members": [{"member": "F", "note": "Bare: In r²SCAN charge 0 lies 0.84 eV lower, by its relaxation alone, once the defect has moved to a site nearby, which isn't counted here.", "HSE06": 0.92, "HISS": 1.25, "TASK": 0.68, "r²SCAN": 0.67}, {"member": "H", "note": "Bare: In r²SCAN charge 0 lies 0.84 eV lower, by its relaxation alone, once the defect has moved to a site nearby, which isn't counted here. With the passivant: In r²SCAN charge +1 lies 0.18 eV lower, by its relaxation alone, once the defect has moved to a site nearby, which isn't counted here.", "HSE06": 1.03, "HISS": 1.36, "TASK": 0.73, "r²SCAN": 0.76}], "agreement": {"margin": 0.05, "HISS against HSE06": {"on_each_member's_sign": {"agree": 2, "disagree": 0}, "on_each_pair's_order": {"agree": 1, "disagree": 0}, "mean_difference": 0.33, "mean_absolute_difference_as_percent_of_the_mean_size": 33.8, "mean_absolute_difference_in_changes_between_members_as_percent_of_their_mean_size": 0.0}, "TASK against HSE06": {"on_each_member's_sign": {"agree": 2, "disagree": 0}, "on_each_pair's_order": {"agree": 0, "disagree": 0, "too_close_to_tell": 1}, "mean_difference": -0.27, "mean_absolute_difference_as_percent_of_the_mean_size": 27.7, "mean_absolute_difference_in_changes_between_members_as_percent_of_their_mean_size": 54.5}, "r²SCAN against HSE06": {"on_each_member's_sign": {"agree": 2, "disagree": 0}, "on_each_pair's_order": {"agree": 1, "disagree": 0}, "mean_difference": -0.26, "mean_absolute_difference_as_percent_of_the_mean_size": 26.7, "mean_absolute_difference_in_changes_between_members_as_percent_of_their_mean_size": 18.2}}}]}